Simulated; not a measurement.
{"formula": "Ba5Ca4", "space_group": "I4/mmm", "property": "plasma frequency and Fermi velocity", "method": {"name": "r²SCAN", "program": "The DFT code and BoltzTraP2 26.3.1", "known_error": "In our tests on 28 metals, its plasma frequencies missed the measured ones by 13% in the median and were mostly too high, most of all in the magnets Fe and FeSn, at 1.7 and 2.6 times the measured."}, "notes": ["BoltzTraP2 interpolated the bands from 3624 irreducible k-points. The sums over the Fermi surface are at 300 K, without spin–orbit coupling. The plasma frequency is Drude's, unscreened. All electrons are taken to have one mean free path λ, which isn't calculated. Correlations that make electrons heavier are left out."], "caution": "The crystal's structure or ground state is in some doubt; see the notes after the results.", "structure": {"cell": {"a": 14.534, "c": 4.786}, "sites": [["Ba", "2a", 0, 0, 0], ["Ba", "8i", 0.3224, 0, 0], ["Ca", "8h", 0.3255, 0.3255, 0]], "relaxed_in": "r²SCAN", "starting_structure": "a calculated one from the Alexandria database"}, "values": {"plasma_frequency_eV": 1.46, "rms_fermi_velocity_1e5_m_per_s": 2.73, "resistivity_times_mean_free_path_1e-16_ohm_m2": 68.5, "lowest_plasma_frequency_eV": 1.43, "highest_plasma_frequency_eV": 1.47, "resistivity_times_mean_free_path_along_best_axis_1e-16_ohm_m2": 68.2, "resistivity_times_mean_free_path_along_worst_axis_1e-16_ohm_m2": 69.0}, "ground_state": {"method": "r²SCAN", "program": "dft", "energy_above_hull_meV_per_atom": 21, "magnetic_order": "none", "kind_of_order_is_decided_in_this_method": false}, "notes_on_the_results": {"notes": ["The plasma frequency is 1.47 eV in the ab plane and 1.43 along c, with a root mean square of 1.46. On their own k-mesh, these sums have 0.62 states per eV and atom at the Fermi level.", "The resistivity times λ is 68.2 × 10⁻¹⁶ Ω m² in the ab plane and 69.0 along c, with a harmonic mean of 68.5.", "The remaining notes are on the crystal's structure and ground state.", "The magnetic order is undecided, since the lowest states are too close to rank with confidence. No moments are counted, by the atomic spheres and the net moment, but the run that gives the ground state's energy is spin-polarised, which the real crystal may not be. Its spin density's absolute value adds up to 0.48 μB per atom. Other results here may be for a state without spin. A rougher run with a net moment of 1 μB held in the primitive cell lay 13.6 meV per atom lower, so a state with moments probably lies lower.", "In its magnetic order, a distortion strains the crystal by up to 1.1% and shifts atoms by up to 0.03 Å, which is averaged out in the structure that is given."]}, "run_times": {"this_property": ["r²SCAN single point with band energies, 35 runs (9 atoms): from 11 s (180 k-points, bands at 37 k-points) to 2.2 min (180 k-points, bands at 906 k-points, spin-polarised) on 16 vCPUs (AMD EPYC), summing to 34 min.", "BoltzTraP2, band interpolation and Boltzmann transport, 5 runs (9 atoms): from 4 s (18 bands, 37 irreducible k-points) to 14 s (19 bands, 1,258 irreducible k-points) on 4 vCPUs (AMD EPYC), summing to 34 s.", "BoltzTraP2, band interpolation and Boltzmann transport (9 atoms, 19 bands, 3,624 irreducible k-points): 49 s on 32 vCPUs (AMD EPYC).", "Together these used 9.5 vCPU-hours."]}}